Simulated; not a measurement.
{"formula": "Fe2CoSi", "space_group": "Pmmm", "property": "electric field gradients and quadrupole couplings", "method": {"name": "r²SCAN", "program": "dft", "known_error": "In our tests on 74 crystals, none a known magnet or with a U, 83 quadrupole couplings lay typically 10% from the measured ones, but small ones can be far off, and in four salts with nearly degenerate d orbitals Fe's Mössbauer splittings were mostly 1.6 to 3 times too large."}, "notes": ["The gradients are for atoms at rest. Vzz is the tensor's principal value of largest size. A coupling is the size of eQVzz/h, for the isotope's tabulated quadrupole moment Q (Stone, IAEA, INDC(NDS)-0833, 2021). A site's number counts its element's sites in the structure's order.", "The gradients are those of the magnetic state, whose order, uneven filling of the orbitals or slight distortion can give a site a gradient or an asymmetry that the structure's symmetry forbids. Where it makes a site's atoms differ, the largest is given. An NQR line leaves out the hyperfine field of that order, which would split it.", "The remaining notes are on the crystal's structure and ground state.", "r²SCAN puts the magnetic metals Cr, Fe and Co too low in energy beside many of their compounds, so one that has been made can seem unstable, most of all where that element is among its competing phases.", "r²SCAN can give a metal moments that are too large, or that the real one lacks, and can choose the wrong order."], "caution": "Some of these results are doubtful; see the notes after them.", "values": {"sites": {"Fe1": {"Vzz_1e21_V_per_m2": 4.12, "asymmetry": 0.92}, "Fe2": {"Vzz_1e21_V_per_m2": -3.55, "asymmetry": 0.29}, "Co": {"Vzz_1e21_V_per_m2": 3.06, "asymmetry": 0.54, "Vzz_axis": "along a", "isotope": "59Co", "quadrupole_coupling_size_MHz": 31.0, "highest_NQR_line_MHz": 6.44}, "Si": {"Vzz_1e21_V_per_m2": 1.78, "asymmetry": 0.68}}}, "structure": {"cell": {"a": 2.839, "b": 3.918, "c": 3.946}, "sites": [["Fe", "1a", 0, 0, 0], ["Fe", "1f", 0.5, 0.5, 0], ["Co", "1d", 0.5, 0, 0.5], ["Si", "1g", 0, 0.5, 0.5]], "relaxed_in": "r²SCAN", "starting_structure": "a calculated one from the Alexandria database"}, "ground_state": {"method": "r²SCAN", "program": "dft", "energy_above_hull_meV_per_atom": 76, "magnetic_order": "ferromagnetic"}, "notes_on_the_results": {"notes": ["By Löwdin's projections, Co's d orbitals hold 7.94 electrons, and dxy + dx²−y² − (dxz + dyz)/2 − dz² is +0.06, with z along the axis of Vzz. These counts move charge from anions to cations, so they compare only between sites with like neighbours, and to about 0.03 electron. A positive imbalance makes Vzz more positive, but uneven p orbitals, which aren't counted, often outweigh it.", "At Fe1, Fe2 and Si, a coarser mesh of k-points may change the gradient by up to a quarter, or by 0.04 × 10²¹ V/m² where it is small.", "Where the asymmetry is near 1, Vzz's sign and axis say little.", "The remaining notes are on the crystal's structure and ground state.", "Another structure of this formula, one from the Materials Project in space group F-43m, lies 63 meV per atom below the crystal."]}, "run_times": {"this_property": ["r²SCAN single point with electric field gradients, 2 runs (4 atoms, spin-polarised): 55 s (8,820 k-points) and 2.0 min (22,400 k-points) on 16 vCPUs (AMD EPYC).", "r²SCAN single point (4 atoms, 4,608 k-points, spin-polarised): 40 s on 16 vCPUs (AMD EPYC).", "Together these used 58 vCPU-minutes."]}}